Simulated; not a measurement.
{"formula": "Ti2AuIn", "space_group": "Pmmm", "property": "relaxed structure and formation energy", "method": {"name": "r²SCAN", "program": "our DFT code", "known_error": "On alloys and other crystals with few anions or none in our tests, it missed measured formation enthalpies by 0.05 eV per atom and volumes by 1.5% on average. Its competing phases and elements may have used any of our builds. Put on one zero, their energies agreed within 0.13 meV per atom in nine of ten, but about one magnetic run in fifty ended in another state."}, "notes": ["A learned potential took the relaxation's first steps, and DFT finished it. No distortion of lower symmetry was looked for, except any that an order of spins or orbitals brings, so the crystal may be unstable against one.", "The values with spin–orbit coupling rest on a further run, with no atom moved and the spins started along c. All the others leave it out. In our tests on six compounds, our DFT code and VASP differed by 0.01 eV per atom on average in the coupling's effect on the formation energy.", "The hull is built from a list of measured and predicted phases of these elements, in the same method. Most of those were relaxed by a learned potential and then loosely by DFT, which in a few left the potential's cell as it was.", "In our tests the cohesive energies of 22 transition metals missed by 0.4 eV per atom on average, and a compound carries its elements' errors in proportion.", "The states at the Fermi level are averaged over about 0.1 eV.", "The formation energy is relative to ω-Ti (lower in r²SCAN than its usual form), fcc Au and tetragonal In.", "r²SCAN can give a metal moments that are too large, or that the real one lacks, and can choose the wrong order."], "caution": "Some of these results are doubtful; see the notes after them.", "structure": {"cell": {"a": 2.994, "b": 4.108, "c": 5.849}, "sites": [["Ti", "2q", 0, 0, 0.2342], ["Au", "1f", 0.5, 0.5, 0], ["In", "1h", 0.5, 0.5, 0.5]], "relaxed_in": "r²SCAN", "before_relaxation": {"source": "a calculated one from the Alexandria database", "space_group": "Pmmm", "cell": {"a": 3.015, "b": 4.083, "c": 5.886}, "sites": [["Ti", "2q", 0, 0, 0.2385], ["Au", "1f", 0.5, 0.5, 0], ["In", "1h", 0.5, 0.5, 0.5]]}}, "values": {"formation_energy_eV_per_atom": -0.373, "energy_above_hull_meV_per_atom": 26, "cohesive_energy_eV_per_atom": 4.17, "band_gap_eV": 0.0, "states_at_fermi_level_per_eV_per_atom": 0.62, "unenhanced_sommerfeld_coefficient_mJ_per_K2_per_mol_of_atoms": 1.45, "density_g_per_cm3": 9.41, "volume_Å3_per_atom": 17.99, "magnetic_order": "antiferromagnetic", "kind_of_order_is_decided_in_this_method": true, "net_moment_μB_per_formula_unit": 0.0, "formation_energy_with_spin_orbit_eV_per_atom": -0.396, "band_gap_with_spin_orbit_eV": 0.0, "states_at_fermi_level_with_spin_orbit_per_eV_per_atom": 0.64, "dimensions_of_bonding": 3, "is_polar": false, "nearest_neighbours_Å": {"Ti–Ti": 2.74, "Ti–Au": 2.89, "Au–In": 2.92}, "neighbours": {"Ti": "4 Ti (1 at 2.74, 2 at 2.99 and 1 at 3.11 Å), 4 Au at 2.89 Å and 4 In at 2.98 Å [cuboctahedron]", "Au": "8 Ti at 2.89 Å, 2 In at 2.92 Å and 2 Au at 2.99 Å [cuboctahedron]", "In": "2 Au at 2.92 Å, 8 Ti at 2.98 Å and 2 In at 2.99 Å [cuboctahedron]"}, "lowest_mixture_of_other_formulas": [{"formula": "TiAu", "space_group": "Pmma", "share_of_atoms": 0.35, "formation_energy_eV_per_atom": -0.478, "structure_is_from": "the Materials Project"}, {"formula": "Ti2In5", "space_group": "P4/mbm", "share_of_atoms": 0.35, "formation_energy_eV_per_atom": -0.251, "structure_is_from": "the Materials Project"}, {"formula": "Ti3Au", "space_group": "Pm-3n", "share_of_atoms": 0.3, "formation_energy_eV_per_atom": -0.387, "structure_is_from": "the Materials Project"}], "energy_above_that_mixture_meV_per_atom": -2}, "notes_on_the_results": {"notes": ["The crystal lies 26 meV per atom above another structure of this formula, one from our own calculations in space group I4/mmm. That structure has a formation energy of −0.399 eV per atom and 17.9 Å³ per atom, and is listed with 4 atoms in its primitive cell. On its own mesh of k-points, that structure's gap is zero in r²SCAN."]}, "run_times": {"relaxation_and_ground_state": ["The learned potential PET-MAD, first guess at the structure, which DFT may not use (4 atoms): 12 s on 4 vCPUs (AMD EPYC).", "Our DFT code, r²SCAN single point, 21 runs: from 7 s (4 atoms, 120 k-points, spin-polarised) to 33 s (8 atoms, 320 k-points, spin-polarised, light settings) on 4 vCPUs (Intel Xeon), summing to 7.9 min.", "Our DFT code, r²SCAN single point, 4 runs (spin-polarised): from 8 s (16 atoms, 168 k-points, light settings) to 28 s (8 atoms, 1,440 k-points) on 16 vCPUs, summing to 64 s.", "Our DFT code, r²SCAN relaxation, 7 runs (spin-polarised): from 9 s (4 atoms, 540 k-points, 6 steps) to 70 s (8 atoms, 1,440 k-points, 5 steps) on 16 vCPUs, summing to 2.8 min.", "Our DFT code, r²SCAN single point (8 atoms, 360 k-points, spin-polarised, light settings): 2.3 min on 4 vCPUs (Intel Xeon).", "Our DFT code, r²SCAN single point with band energies (8 atoms, 1,440 k-points, bands at 262 k-points, spin-polarised): 50 s on 16 vCPUs (Intel Xeon).", "Our DFT code, r²SCAN single point with density of states (8 atoms, 150 k-points, 1,200-point k-mesh for the density of states, spin-polarised): 19 s on 16 vCPUs (Intel Xeon).", "Our DFT code, r²SCAN+SOC single point with density of states (8 atoms, 150 k-points, 1,200-point k-mesh for the density of states): 39 s on 16 vCPUs (Intel Xeon).", "Together these used 2.2 vCPU-hours."]}}